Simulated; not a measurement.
{"molecule": "Rh(SiH3)(CO)", "what": "How carbonyl(silyl)rhodium ionises, takes up an electron and breaks into ions, in the gas", "formula": "CH3ORhSi", "ligands": {"SiH3": "silyl", "CO": "carbonyl"}, "about": "Each species is calculated as one molecule in vacuum, in its lowest form found. Molecules are chosen to fill series, and some have never been made.", "series": ["The ions of M(SiH3)(CO), in the gas", "The ions of Rh(CO)X, in the gas", "The ions of Rh(SiH3)(CO)ₙ, in the gas", "Ions by the loss of SiH3 from M(SiH3)(CO), in the gas", "Ions by the loss of X from Rh(CO)X, in the gas", "Ions by the loss of SiH3 from Rh(SiH3)(CO)ₙ, in the gas", "Ions by the loss of CO from M(SiH3)(CO), in the gas", "Ions by the loss of CO from Rh(CO)X, in the gas", "Ions by the loss of CO from Rh(SiH3)(CO)ₙ, in the gas"], "method": {"program": "PySCF 2.15.1, with density fitting. Our own code converges most of its orbitals, by direct minimisation, moves the atoms, and does some of its sums in a faster order.", "structures": "Relaxed in ωB97X-D3(BJ) and def2-TZVP (def2-SVP on C and H past 12 atoms), with core potentials beyond Kr, and with diffuse s and p functions for an anion. Differences of its forces gave the harmonic vibrations. Hirshfeld's charges and spins rest on spherical, spin-restricted Hartree–Fock atoms in their ground configurations, with fractional fillings.", "search": "A neutral's shapes, conformers and spins were searched with the learned potential OrbMol-v2, and then with DFT. Each ion was relaxed in its likely spins, first in def2-SVP, from the neutral's structure, from forms that the potential proposed and, with up to 8 atoms, from stretched and bent ones. It's the lowest form that any start reached, even if its bonds changed. Other isomers weren't searched for, and may lie lower. For Rh(SiH3)(CO)⁺, a low form with other bonds that the search had passed over was then tried in ωB97M-V. Whatever its spin, such a further form is given only if, with the shared terms, it's over 0.05 eV below the first in ωB97M-V, and below it in another functional too.", "energies": "Differences of single points on those structures, with all electrons and scalar relativity (X2C), in x2c-TZVPPall with diffuse s, p and d functions (on H, x2c-TZVPall with a diffuse s). Each electronic state is the lowest found in ωB97X-D3(BJ), and the other methods start from it. Open shells are unrestricted, and so is a singlet where that was found to lower it. The main method is ωB97M-V, whose VV10 term is added after convergence, and B2GP-PLYP is a double hybrid. Each species has the spin that is lowest in ωB97M-V, unless all three other functionals put another lower. PBE0, and r²SCAN more so, tend to spread a hole or an extra electron too widely, which makes such ions too stable. An anion counts only if it holds its electron, in ωB97M-V and at its own structure, since the energy of one that doesn't depends on the basis.", "CCSD(T)": "On BHandHLYP's determinant of the same state, in x2c-QZVPPall with diffuse s to f functions (on H, x2c-TZVPPall with diffuse s and p). The empty orbitals are cut to the natural ones with fillings over about 10⁻⁴, and MP2 adds the rest. The valence is correlated, with the outer core of groups 1 to 12 and the filled d shell of groups 13 and 14. It isn't extrapolated to a complete basis.", "shared_terms": "Every method's value includes the same spin–orbit shift, from two-component X2C with Boettger's screening, in a split-valence basis, with 30% exact and 70% non-collinear Slater exchange, whose spin part is scaled where a transition metal's spin would otherwise change. In tests that scaling itself lowered a state by up to 0.14 eV (2% of an ionisation energy), and which states had it isn't recorded. The shift can also miss much of a degenerate level's lowering, which matters most in small radicals of heavy metals. Adiabatic values and thresholds are for 0 K, with the same unscaled zero-point energies. Vertical ones have none. An affinity is positive where the anion lies below the neutral.", "neutrals_whose_search_was_refined_in_PBE0-D3(BJ)_in_dft": ["SiH3", "CO"]}, "checks_against_measurements": ["On 24 measured vertical ionisation energies of transition metals' compounds (d⁰ and d¹⁰ halides and oxides, metallocenes and two carbonyls), ωB97M-V is off by a mean of 0.22 eV (2.3%), which passes the limit of 5% that was set beforehand, as do its trends. It had no case like this one, so this counts as unchecked.", "On 23 measured adiabatic ionisation energies of transition metals' compounds (small oxides, carbonyls, Cp compounds and three monofluorides), ωB97M-V is off by a mean of 0.22 eV (2.9%), which passes the limit of 5% that was set beforehand, as do its trends. It had no case like this one, so this counts as unchecked.", "On 36 measured adiabatic electron affinities of transition metals' compounds (mostly oxides and carbonyls, with only two halides), ωB97M-V is off by a mean of 0.20 eV (9.8%), which passes the limit of 12% that was set beforehand, as do its trends. It had no case like this one, so this counts as unchecked.", "On 14 measured vertical detachment energies (two thirds of them of metal halides' closed-shell anions), ωB97M-V is off by a mean of 0.13 eV (2.7%), but that is too few to judge. It gave no value for 1 more. Its mean signed error is -2.0%, and its largest is 0.22 eV. Its differences between related molecules are 17% off, and 5 of the 5 that are clearly not zero have the right sign. The other methods' mean errors are PBE0-D3(BJ) 11.1% on 14, r²SCAN-D4 15.0% on 14, B2GP-PLYP-D3(BJ) 5.4% on 14, CCSD(T) 1.2% on 14.", "On 16 measured thresholds of dissociative ionisation (of halomethanes, three hydrides and three carbonyls), ωB97M-V is off by a mean of 0.25 eV (2.1%), which passes the limit of 3% that was set beforehand, as do its trends. It had no case like this one, so this counts as unchecked.", "Vertical affinities and the other thresholds have no check of their own."], "check_of_the_search": "120 of these molecules, of up to 25 atoms, were drawn at random and calculated again from other starts, with twice the search. Of 63 main-group ones, 59 kept their ionisation energies and adiabatic affinity within 0.05 eV (about 0.5% of an ionisation energy), and in 1 a value changed by over 0.2 eV or only one search found the ion. Of 57 with a transition metal, 54 kept their ionisation energies and adiabatic affinity within 0.05 eV (about 0.5% of an ionisation energy), and in none a value changed by over 0.2 eV or only one search found the ion.", "check_in_a_second_code": "Psi4 1.11 repeated ωB97M-V's single points for 56 small molecules drawn at random, from its own first guess and with no search for the electronic state. Of 99 adiabatic ionisation energies and affinities, 88 agree within 0.02 eV (about 0.2% of an ionisation energy, or 1% of an affinity), and 9 differ by over 0.1 eV. In 8 of those Psi4's total energies are the higher, as they would be if it stopped in a higher state. The median difference is 0.3 meV. ", "doubts": ["Some of these results are doubtful; see the notes after them."], "ionisation": {"vertical_ionisation_energy": {"eV": {"ωB97M-V": 8.06, "PBE0-D3(BJ)": 8.12, "r²SCAN-D4": 8.2, "B2GP-PLYP-D3(BJ)": 8.38, "CCSD(T)": 8.31}, "agreement": "They agree on its sign, and span 0.32 eV (4% of ωB97M-V's).", "of_which_eV": {"spin–orbit": -0.02}}, "adiabatic_ionisation_energy": {"eV": {"ωB97M-V": 7.61, "PBE0-D3(BJ)": 7.78, "r²SCAN-D4": 7.91, "B2GP-PLYP-D3(BJ)": 8.02, "CCSD(T)": 7.89}, "agreement": "They agree on its sign, and span 0.41 eV (5% of ωB97M-V's).", "of_which_eV": {"zero-point": -0.01, "spin–orbit": -0.02}}, "the_ion's_relaxation_from_the_neutral's_structure_in_ωB97M-V_eV": -0.44, "the_orbital_that_is_emptied_in_ωB97M-V": {"percent_on": {"Rh 4d": 78, "Rh 5s": 10, "Si 3p": 6}, "rms_radius_Å": 1.3, "without_that_electron_it_is_a": "doublet"}}, "attachment": {"vertical_electron_affinity": {"eV": {"ωB97M-V": 0.57, "PBE0-D3(BJ)": 0.71, "r²SCAN-D4": 0.81, "B2GP-PLYP-D3(BJ)": 0.69, "CCSD(T)": 0.75}, "agreement": "They agree on its sign, and span 0.24 eV (42% of ωB97M-V's).", "of_which_eV": {"spin–orbit": 0.02}}, "adiabatic_electron_affinity": {"eV": {"ωB97M-V": 1.46, "PBE0-D3(BJ)": 1.37, "r²SCAN-D4": 1.28, "B2GP-PLYP-D3(BJ)": 1.26, "CCSD(T)": 1.38}, "agreement": "They agree on its sign, and span 0.20 eV (14% of ωB97M-V's).", "of_which_eV": {"zero-point": 0.07, "spin–orbit": 0.09}}, "anion's_vertical_detachment_energy": {"eV": {"ωB97M-V": 2.74, "PBE0-D3(BJ)": 2.62, "r²SCAN-D4": 2.65, "B2GP-PLYP-D3(BJ)": 3.0, "CCSD(T)": 2.9}, "agreement": "They agree on its sign, and span 0.38 eV (14% of ωB97M-V's).", "of_which_eV": {"spin–orbit": 0.01}}, "the_ion's_relaxation_from_the_neutral's_structure_in_ωB97M-V_eV": -0.74, "the_extra_electron's_orbital_in_the_relaxed_anion_in_ωB97M-V": {"percent_on": {"Rh 4d": 46, "Rh 5s": 38, "Si 3p": 11}, "rms_radius_Å": 1.7, "without_that_electron_it_is_a": "triplet"}}, "breaking": {"a_threshold_is": "The least energy that an electron has to bring, for two parts at rest in their lowest forms. An ion can appear later than that, since no barrier or rate of breaking is calculated, and attachment happens only at the molecule's resonances, which aren't calculated either. A negative threshold means that the step gives out energy. To break a bond into neutrals or an ion pair, an electron usually has to excite the molecule first, which can take several eV more than the energy given. Only the breaks that are listed were calculated, and another, such as one within a ligand or the loss of H2 or HX, may need less.", "breaks": [{"parts": [{"species": "Rh(CO)", "name": "carbonylrhodium", "spins": {"Rh(CO)": "doublet", "Rh(CO)⁺": "triplet", "Rh(CO)⁻": "singlet"}, "in_ωB97M-V_eV": {"adiabatic ionisation energy": 7.68, "adiabatic electron affinity": 0.85}}, {"species": "SiH3", "name": "silyl radical", "spins": {"SiH3": "doublet", "SiH3⁺": "singlet", "SiH3⁻": "singlet"}, "in_ωB97M-V_eV": {"adiabatic ionisation energy": 7.97, "adiabatic electron affinity": 1.45}}], "thresholds": [{"bond dissociation energy at 0 K": "Rh(SiH3)(CO) → Rh(CO) + SiH3", "eV": {"ωB97M-V": 2.7, "PBE0-D3(BJ)": 2.81, "r²SCAN-D4": 2.97, "B2GP-PLYP-D3(BJ)": 3.06, "CCSD(T)": 2.98}, "agreement": "They agree on its sign, and span 0.36 eV (13% of ωB97M-V's).", "of_which_eV": {"zero-point": -0.11, "spin–orbit": -0.08}}, {"dissociative ionisation": "e⁻ + Rh(SiH3)(CO) → Rh(CO)⁺ + SiH3 + 2 e⁻", "eV": {"ωB97M-V": 10.38, "PBE0-D3(BJ)": 10.61, "r²SCAN-D4": 10.92, "B2GP-PLYP-D3(BJ)": 11.03, "CCSD(T)": 10.84}, "agreement": "They agree on its sign, and span 0.65 eV (6% of ωB97M-V's).", "of_which_eV": {"zero-point": -0.11, "spin–orbit": -0.07}, "dissociation_energy_of_Rh(SiH3)(CO)⁺_into_these_in_ωB97M-V_eV": 2.77}, {"dissociative ionisation": "e⁻ + Rh(SiH3)(CO) → Rh(CO) + SiH3⁺ + 2 e⁻", "eV": {"ωB97M-V": 10.67, "PBE0-D3(BJ)": 11.04, "r²SCAN-D4": 11.31, "B2GP-PLYP-D3(BJ)": 11.08, "CCSD(T)": 11.08}, "agreement": "They agree on its sign, and span 0.64 eV (6% of ωB97M-V's).", "of_which_eV": {"zero-point": -0.09, "spin–orbit": -0.08}, "dissociation_energy_of_Rh(SiH3)(CO)⁺_into_these_in_ωB97M-V_eV": 3.07}, {"dissociative attachment": "e⁻ + Rh(SiH3)(CO) → Rh(CO)⁻ + SiH3", "eV": {"ωB97M-V": 1.85, "PBE0-D3(BJ)": 1.64, "r²SCAN-D4": 1.56, "B2GP-PLYP-D3(BJ)": 1.48, "CCSD(T)": 1.52}, "agreement": "They agree on its sign, and span 0.37 eV (20% of ωB97M-V's).", "of_which_eV": {"zero-point": -0.11, "spin–orbit": 0.0}, "dissociation_energy_of_Rh(SiH3)(CO)⁻_into_these_in_ωB97M-V_eV": 3.3}, {"dissociative attachment": "e⁻ + Rh(SiH3)(CO) → Rh(CO) + SiH3⁻", "eV": {"ωB97M-V": 1.25, "PBE0-D3(BJ)": 1.5, "r²SCAN-D4": 1.7, "B2GP-PLYP-D3(BJ)": 1.82, "CCSD(T)": 1.61}, "agreement": "They agree on its sign, and span 0.57 eV (46% of ωB97M-V's).", "of_which_eV": {"zero-point": -0.17, "spin–orbit": -0.08}, "dissociation_energy_of_Rh(SiH3)(CO)⁻_into_these_in_ωB97M-V_eV": 2.71}, {"ion pair": "e⁻ + Rh(SiH3)(CO) → Rh(CO)⁺ + SiH3⁻ + e⁻", "eV": {"ωB97M-V": 8.94, "PBE0-D3(BJ)": 9.29, "r²SCAN-D4": 9.65, "B2GP-PLYP-D3(BJ)": 9.79, "CCSD(T)": 9.47}, "agreement": "They agree on its sign, and span 0.85 eV (10% of ωB97M-V's).", "of_which_eV": {"zero-point": -0.17, "spin–orbit": -0.07}}]}, {"parts": [{"species": "Rh(SiH3)", "name": "(silyl)rhodium", "spins": {"Rh(SiH3)": "triplet", "Rh(SiH3)⁺": "doublet", "Rh(SiH3)⁻": "doublet"}, "in_ωB97M-V_eV": {"adiabatic ionisation energy, to Rh(SiH3)⁺ (rearranged)": 7.19, "adiabatic electron affinity": 1.4}, "notes": ["Rh(SiH3)⁺ has 1 new Rh–H contact at a bonding distance (1.59 Å).", "In the search's def2-SVP, the lowest form with the neutral's bonds is a doublet 0.7 eV higher, which may not be a minimum."]}, {"species": "CO", "name": "carbon monoxide", "spins": {"CO": "singlet", "CO⁺": "doublet"}, "in_ωB97M-V_eV": {"adiabatic ionisation energy": 14.21}, "notes": ["No form of CO⁻ was found that holds its electron and lies less than 1 eV above CO, in ωB97X-D3(BJ) and without zero-point energy."]}], "thresholds": [{"bond dissociation energy at 0 K": "Rh(SiH3)(CO) → Rh(SiH3) + CO", "eV": {"ωB97M-V": 1.93, "PBE0-D3(BJ)": 2.22, "r²SCAN-D4": 2.53, "B2GP-PLYP-D3(BJ)": 2.57, "CCSD(T)": 2.27}, "agreement": "They agree on its sign, and span 0.64 eV (33% of ωB97M-V's).", "of_which_eV": {"zero-point": -0.11, "spin–orbit": -0.07}}, {"dissociative ionisation": "e⁻ + Rh(SiH3)(CO) → Rh(SiH3)⁺ (rearranged) + CO + 2 e⁻", "eV": {"ωB97M-V": 9.12, "PBE0-D3(BJ)": 9.58, "r²SCAN-D4": 9.85, "B2GP-PLYP-D3(BJ)": 9.79, "CCSD(T)": 9.51}, "agreement": "They agree on its sign, and span 0.73 eV (8% of ωB97M-V's).", "of_which_eV": {"zero-point": -0.13, "spin–orbit": -0.03}, "dissociation_energy_of_Rh(SiH3)(CO)⁺_into_these_in_ωB97M-V_eV": 1.51}, {"dissociative ionisation": "e⁻ + Rh(SiH3)(CO) → Rh(SiH3) + CO⁺ + 2 e⁻", "eV": {"ωB97M-V": 16.15, "PBE0-D3(BJ)": 16.19, "r²SCAN-D4": 16.36, "B2GP-PLYP-D3(BJ)": 16.6, "CCSD(T)": 16.27}, "agreement": "They agree on its sign, and span 0.45 eV (3% of ωB97M-V's).", "of_which_eV": {"zero-point": -0.1, "spin–orbit": -0.07}, "dissociation_energy_of_Rh(SiH3)(CO)⁺_into_these_in_ωB97M-V_eV": 8.54}, {"dissociative attachment": "e⁻ + Rh(SiH3)(CO) → Rh(SiH3)⁻ + CO", "eV": {"ωB97M-V": 0.53, "PBE0-D3(BJ)": 0.86, "r²SCAN-D4": 1.07, "B2GP-PLYP-D3(BJ)": 1.26, "CCSD(T)": 0.69}, "agreement": "They agree on its sign, and span 0.73 eV (138% of ωB97M-V's).", "of_which_eV": {"zero-point": -0.13, "spin–orbit": -0.07}, "dissociation_energy_of_Rh(SiH3)(CO)⁻_into_these_in_ωB97M-V_eV": 1.99}, {"ion pair": "e⁻ + Rh(SiH3)(CO) → Rh(SiH3)⁻ + CO⁺ + e⁻", "eV": {"ωB97M-V": 14.75, "PBE0-D3(BJ)": 14.84, "r²SCAN-D4": 14.9, "B2GP-PLYP-D3(BJ)": 15.29, "CCSD(T)": 14.69}, "agreement": "They agree on its sign, and span 0.60 eV (4% of ωB97M-V's).", "of_which_eV": {"zero-point": -0.13, "spin–orbit": -0.07}}]}], "notes": ["In ωB97M-V the lowest dissociative ionisation here is e⁻ + Rh(SiH3)(CO) → Rh(SiH3)⁺ (rearranged) + CO + 2 e⁻, at 9.12 eV. It's the lowest in the other methods too.", "Of the thresholds given, the lowest whose ion keeps its own bonds is e⁻ + Rh(SiH3)(CO) → Rh(CO)⁺ + SiH3 + 2 e⁻, at 10.38 eV.", "In ωB97M-V the lowest dissociative attachment here is e⁻ + Rh(SiH3)(CO) → Rh(SiH3)⁻ + CO, at 0.53 eV. It's the lowest in the other methods too."]}, "structures": [{"species": "Rh(SiH3)(CO)", "spin": "singlet", "spins_relaxed": ["singlet", "triplet"], "starts_relaxed": {"by the learned potential": 46, "by DFT": 10}, "in_ωB97X-D3(BJ)": {"parts": [{"part": "Rh", "count": 1, "Hirshfeld_charge_e": 0.17}, {"part": "SiH3", "count": 1, "distances_Å": {"Rh–Si": 2.242}, "Hirshfeld_charge_e": -0.07}, {"part": "CO", "count": 1, "distances_Å": {"Rh–C": 1.775}, "Hirshfeld_charge_e": -0.1}], "angles_degrees": {"C–Rh–Si": [84]}, "zero_point_energy_eV": 0.901, "harmonic_wavenumbers_cm⁻¹": "86 112 336 412 428 516 535 594 910 932 971 2104 2143 2228 2233", "atoms_Å": "Rh 0.000 0.000 0.000; Si -1.540 -0.775 -1.434; H -2.531 -1.743 -0.893; H -2.297 0.234 -2.219; H -0.632 -1.515 -2.376; C -1.394 0.734 0.818; O -2.291 1.210 1.349"}}, {"species": "Rh(SiH3)(CO)⁺", "spin": "doublet", "⟨S²⟩_in_ωB97M-V": 0.75, "spins_relaxed": ["doublet", "quartet"], "starts_relaxed": {"by the learned potential": 28, "by DFT": 8}, "in_ωB97X-D3(BJ)": {"parts": [{"part": "Rh", "count": 1, "Hirshfeld_charge_e": 0.48, "Hirshfeld_spin": 0.98}, {"part": "SiH3", "count": 1, "distances_Å": {"Rh–Si": 2.209}, "Hirshfeld_charge_e": 0.38, "Hirshfeld_spin": 0.0}, {"part": "CO", "count": 1, "distances_Å": {"Rh–C": 1.919}, "Hirshfeld_charge_e": 0.14, "Hirshfeld_spin": 0.02}], "angles_degrees": {"C–Rh–Si": [107]}, "zero_point_energy_eV": 0.895, "harmonic_wavenumbers_cm⁻¹": "85 224 351 396 405 416 435 634 814 949 1066 1759 2266 2304 2333", "atoms_Å": "Rh 0.000 0.000 0.000; Si -1.135 -0.510 -1.825; H -2.244 -1.476 -1.769; H -1.163 0.415 -2.970; H 0.297 -1.176 -1.585; C -1.063 1.244 1.004; O -1.728 1.967 1.548"}}, {"species": "Rh(SiH3)(CO)⁻", "spin": "doublet", "⟨S²⟩_in_ωB97M-V": 0.76, "spins_relaxed": ["doublet", "quartet"], "starts_relaxed": {"by the learned potential": 24, "by DFT": 8}, "in_ωB97X-D3(BJ)": {"parts": [{"part": "Rh", "count": 1, "Hirshfeld_charge_e": -0.14, "Hirshfeld_spin": 1.05}, {"part": "SiH3", "count": 1, "distances_Å": {"Rh–Si": 2.485}, "Hirshfeld_charge_e": -0.55, "Hirshfeld_spin": 0.01}, {"part": "CO", "count": 1, "distances_Å": {"Rh–C": 1.851}, "Hirshfeld_charge_e": -0.32, "Hirshfeld_spin": -0.06}], "angles_degrees": {"C–Rh–Si": [179]}, "zero_point_energy_eV": 0.827, "harmonic_wavenumbers_cm⁻¹": "38i 49 278 319 336 416 431 503 909 975 976 2016 2033 2034 2060", "atoms_Å": "Rh 0.000 0.000 0.000; Si 2.133 0.526 -1.161; H 2.987 1.662 -0.625; H 3.188 -0.562 -1.241; H 2.076 0.926 -2.624; C -1.583 -0.426 0.858; O -2.571 -0.704 1.393"}}], "notes_on_the_results": {"doubts": ["ωB97M-V is 0.53 eV from CCSD(T) for e⁻ + Rh(SiH3)(CO) → Rh(CO)⁺ + SiH3⁻ + e⁻ (and over 0.35 eV for 4 more thresholds), so the main value is unsure.", "CCSD(T) is unsure, since its triples move it by 0.78 eV for e⁻ + Rh(SiH3)(CO) → Rh(CO)⁺ + SiH3 + 2 e⁻ (and over 0.6 eV for 2 more thresholds).", "In the reference determinant of B2GP-PLYP-D3(BJ), Rh(SiH3)⁻ is a mixture of spins (⟨S²⟩ is 1.18, against 0.75 for a pure doublet), which makes B2GP-PLYP-D3(BJ) less sure."]}, "run_times": ["search over shapes, conformers and spins, with the learned potential OrbMol-v2, 3 runs (3 to 7 atoms): 13 to 42 s each on 4 vCPUs (AMD EPYC).", "ωB97X-D3(BJ) relaxations of a neutral species, with its vibrations, and its single points in four functionals and with spin–orbit coupling, and its ions at that structure, its Hartree–Fock orbitals and its dipole in small fields, in PySCF, 5 runs (2 to 7 atoms): 21 to 694 s each on 4 vCPUs (AMD EPYC, Intel Xeon).", "CCSD(T) in a quadruple-zeta basis, in PySCF, 6 runs (7 atoms): 125 to 990 s each on 16 vCPUs (AMD EPYC, Intel Xeon).", "search over the ions' shapes, conformers and spins, with the learned potential OrbMol-v2, 4 runs (3 to 7 atoms): 14 to 30 s each on 4 vCPUs (AMD EPYC).", "ωB97X-D3(BJ) relaxations of a cation, with its vibrations, and its single points in four functionals and with spin–orbit coupling, in PySCF, 6 runs (2 to 7 atoms): 26 to 598 s each on 4 vCPUs (AMD EPYC).", "ωB97X-D3(BJ) relaxations of an anion, with its vibrations, and its single points in four functionals and with spin–orbit coupling, in PySCF, 4 runs (3 to 7 atoms): 55 to 1,226 s each on 4 vCPUs (AMD EPYC).", "CCSD(T) in a quadruple-zeta basis, in PySCF, 9 runs (3 to 5 atoms): 57 to 428 s each on 8 vCPUs (AMD EPYC, Intel Xeon).", "CCSD(T) in a quadruple-zeta basis, in PySCF, 5 runs (2 to 4 atoms): 7 to 25 s each on 4 vCPUs (AMD EPYC).", "ωB97X-D3(BJ) relaxations of an anion, in PySCF (2 atoms): 14 s on 4 vCPUs (AMD EPYC)."]}